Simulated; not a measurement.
{"formula": "HfTi5C6", "space_group": "C2/m", "property": "optical response and colour of a metal", "method": {"name": "r²SCAN", "program": "dft", "known_error": "In our tests on 21 metals, its reflectance near 633 nm missed the measured one by 4 percentage points in the median, but by 19 to 28 in copper, TiN and AuAl₂, and in an earlier test by 38 in VN."}, "notes": ["The spectrum is that of independent particles, without local fields or spin–orbit coupling. The free electrons' damping isn't calculated, but taken as 0.1 eV. The transitions between bands are smeared by 0.1 eV, and their lifetimes, which would smooth peaks and dips, are left out.", "A reflectance is a flat surface's at normal incidence, and the colour is that of its mirror reflection in daylight. They and ε are means over polarisations. The film is free-standing and has that mean ε, and the sunlight is AM1.5G. The sphere is far smaller than the wavelength, and a value for a range is a mean over photon energy.", "The lowest plasmon is taken as the first energy at which ε₁ rises through zero with an ε₂ under 2, or under 5 if that zero is sharp. The strongest peak of energy loss can lie far higher. Over 8 eV ε₁ often grazes zero, so the plasmon can be many eV wide, and another zero could have counted. Its energy hasn't been tested against measurement."], "values": {"unscreened_plasma_energy_of_free_electrons_eV": 3.73, "polarisation_of_plasmon_and_onset": "none, as they are those of the mean ε", "lowest_plasmon_eV": 11.4, "interband_onset_eV": null, "reflectance_percent": {"450 nm": 45, "550 nm": 45, "633 nm": 47, "650 nm": 47}, "permittivity_at_633_nm": {"ε1": 6.1, "ε2": 17}, "interband_ε2": {"0.5 eV": 32, "0.75 eV": 32, "1 eV": 26, "1.25 eV": 21, "1.5 eV": 18, "2 eV": 17, "3 eV": 16, "5 eV": 11}, "colour_CIELAB": {"L*": 73, "a*": 1, "b*": 1, "C*": 1}, "sunlight_absorbed_by_an_opaque_piece_percent": 50, "daylight_through_a_10_nm_film_percent": 27, "width_of_hyperbolic_range_eV": 0.0, "absorption_of_a_small_sphere_in_water_um2_per_um3": {"400 to 700 nm": 12, "700 to 1350 nm": 5.9}, "mean_interband_ε2_from_800_to_2500_nm": 26}, "structure": {"cell": {"a": 5.373, "b": 9.306, "c": 5.372, "beta": 109.47}, "sites": [["Hf", "2a", 0, 0, 0], ["Ti", "2d", 0, 0.5, 0.5], ["Ti", "4g", 0, 0.3335, 0], ["Ti", "4h", 0, 0.1675, 0.5], ["C", "4i", 0.2555, 0, 0.7462], ["C", "8j", 0.2451, 0.33, 0.7453]], "relaxed_in": "r²SCAN", "starting_structure": "a calculated one from the Alexandria database"}, "ground_state": {"method": "r²SCAN", "program": "dft", "energy_above_hull_meV_per_atom": 30, "magnetic_order": "none"}, "notes_on_the_results": {"notes": ["The mean ε₁ first rises through zero at 0.84 eV, but with an ε₂ of 32 that is too damped to count as a plasmon. The lowest zero that is sharp, or has little loss, is the plasmon at 11.40 eV.", "Up to 8 eV, the mean ε₂ of the transitions between bands has a local peak of 33 at 0.6 eV. It is already over 1 at 0.3 eV, the lowest energy that is looked at, so no onset is given. A clear window, in which it stays under 1 just above the plasmon, is looked for only where the plasmon lies under 5 eV.", "The absorption of a small sphere of it in water has no strong, clear peak between 0.5 and 5 eV, but rises to 41 μm² per μm³ by 5 eV. The sphere's plasmon needs ε₁ near −3.5 and a small ε₂."]}, "run_times": {"this_property": ["r²SCAN single point with independent-particle optics (12 atoms, 8×8×8 k-mesh, 73 empty bands): 11 min on 16 vCPUs (AMD EPYC)."]}}